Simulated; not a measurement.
{"formula": "C7H11ClN2O2S", "space_group": "P-1", "property": "orbital make-up of the electronic states", "method": {"name": "r²SCAN+rVV10, with Löwdin's projections of the states", "program": "our DFT code", "known_error": "In our tests on 61 crystals, our DFT code and VASP agreed within 0.05 eV on a centre and 1 point on a share nine times in ten, but another choice of orbitals often changes a share by 10 to 60% of itself, and typically moves a centre by 0.1 eV, or by 0.3 for an early metal's d and 0.7 for a metal's p."}, "notes": ["Our DFT code projects the states on free atoms' orbitals, made orthogonal by Löwdin's method, and our own script averages over energy, so counts and shares are approximate.", "A shell's centre is the mean energy of the middle 80% of its filled states, over all its element's atoms, and its marks are the means around their 10% and 90% points. Its count includes its share of the bonds, so a formally empty shell has one too.", "Energies are from the valence-band top, and states are counted down to −12 eV. A shell may have gaps between its marks, so its centre is a mean and needn't be a level. Weight in a distant band can pull a mark far out, and the centre too.", "The shares of the highest filled and the lowest empty state are means over any states that are degenerate with them. Those within 0.3 eV can differ, since a flatter band nearby can outweigh that state.", "The rest of the states lies in shells that aren't named, such as most elements' outer s, or in no orbital, as between the atoms.", "The remaining notes are on the crystal's structure and ground state.", "In a crystal of molecules, the gap in r²SCAN+rVV10 was typically 35 to 45% narrower than by G₀W₀ in our tests."], "caution": "Some of these results are doubtful; see the notes after them.", "values": {"filled_shells": {"C 2p": {"electrons_per_atom": 2.6, "centre_eV": -5.49, "lower_mark_eV": -9.1, "upper_mark_eV": -2.4}, "H 1s": {"electrons_per_atom": 0.6, "centre_eV": -5.39, "lower_mark_eV": -9.5, "upper_mark_eV": -2.8}, "O 2p": {"electrons_per_atom": 4.0, "centre_eV": -4.9, "lower_mark_eV": -8.2, "upper_mark_eV": -1.6}, "N 2p": {"electrons_per_atom": 3.5, "centre_eV": -5.05, "lower_mark_eV": -10.1, "upper_mark_eV": -1.4}, "S 3p": {"electrons_per_atom": 3.7, "centre_eV": -2.61, "lower_mark_eV": -6.0, "upper_mark_eV": -0.2}, "Cl 3p": {"electrons_per_atom": 5.7, "centre_eV": -0.46, "lower_mark_eV": -1.1, "upper_mark_eV": -0.2}}, "shares_within_0.3_eV_of_the_valence_band_top_percent": {"Cl 3p": 54, "S 3p": 22, "C 2p": 13, "N 2p": 6, "O 2p": 3, "H 1s": 2, "the rest": 1}, "shares_within_0.3_eV_of_the_conduction_band_bottom_percent": {"C 2p": 62, "N 2p": 16, "O 2p": 7, "S 3p": 7, "H 1s": 2, "the rest": 5}, "shares_of_the_highest_filled_state_percent": {"Cl 3p": 38, "S 3p": 33, "C 2p": 14, "N 2p": 11, "H 1s": 2, "O 2p": 1, "the rest": 1}, "shares_of_the_lowest_empty_state_percent": {"C 2p": 62, "N 2p": 17, "O 2p": 8, "S 3p": 5, "H 1s": 2, "the rest": 6}}, "structure": {"cell": {"a": 6.583, "b": 8.412, "c": 8.685, "alpha": 80.32, "beta": 86.1, "gamma": 83.79}, "sites": [["C", "2i", 0.067, 0.2976, 0.4458], ["C", "2i", 0.0952, 0.8655, 0.3459], ["C", "2i", 0.1947, 0.4972, 0.1881], ["C", "2i", 0.213, 0.8187, 0.6005], ["C", "2i", 0.2385, 0.0273, 0.1258], ["C", "2i", 0.2397, 0.8914, 0.4442], ["C", "2i", 0.3231, 0.7558, 0.8577], ["H", "2i", 0.0348, 0.547, 0.1848], ["H", "2i", 0.1668, 0.2497, 0.6758], ["H", "2i", 0.1757, 0.7921, 0.913], ["H", "2i", 0.2, 0.0661, 0.0048], ["H", "2i", 0.224, 0.4036, 0.1144], ["H", "2i", 0.2297, 0.1324, 0.1851], ["H", "2i", 0.2981, 0.5907, 0.1509], ["H", "2i", 0.3361, 0.6263, 0.853], ["H", "2i", 0.3673, 0.9607, 0.4037], ["H", "2i", 0.389, 0.9586, 0.1344], ["H", "2i", 0.4474, 0.7864, 0.9197], ["O", "2i", 0.0843, 0.9233, 0.1957], ["O", "2i", 0.3427, 0.8457, 0.7006], ["N", "2i", 0.0581, 0.2271, 0.5978], ["N", "2i", 0.0634, 0.7261, 0.6544], ["S", "2i", 0.2612, 0.4219, 0.3872], ["Cl", "2i", 0.362, 0.3088, 0.8024]], "relaxed_in": "r²SCAN+rVV10", "starting_structure": "a measured one from the Crystallography Open Database"}, "ground_state": {"method": "r²SCAN+rVV10", "program": "our DFT code", "energy_above_hull_meV_per_atom": 233, "magnetic_order": "none"}, "notes_on_the_results": {"notes": ["What a shell has below the lowest energy that is counted, as in the 2s bands of N, O and F, is left out, so its count can be short. That limit may run through a band here, so the marks and centres of N 2p may depend on it."]}, "run_times": {"this_property": ["Our DFT code, r²SCAN+rVV10 single point with density of states (48 atoms, 36 k-points, 441-point k-mesh for the density of states): 88 s on 16 vCPUs (AMD EPYC)."]}}